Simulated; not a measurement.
{"material": "amorphous SiO₂/largely crystalline HfO₂ with an oxide layer of 75% La and 25% Nb", "family": "dipole layers between amorphous silica and largely crystalline hafnia", "design": {"dopant": "Nb", "codopant": "La", "share": 75}, "added_cations_1e14_per_cm2": {"La": 5.44, "Nb": 1.81}, "method": "Learned potentials made this structure. NEP89 quenched the two films, and PET-MAD relaxed them, and then, with every mass set to 25 u, melted the middle of the stack at 5000 K, held it at 3200 K for 4.5 ps, cooled it to 1400 K in 9 ps and then to 100 K, and relaxed it. r²SCAN at 500 eV (PAW, Γ point, dipole correction) then relaxed it for up to 12 steps, towards 0.12 eV/Å. Atoms tagged 0 stayed where the potentials put them, and those tagged 2 moved as one body. The undoped stacks' and crystalline oxides' values were calculated beforehand in the DFT code, with the same PAW files. A threshold shift is the vacuum step of a blank, which is the same stack with a layer of HfO₂, less this stack's.", "check_against_measurements": "This method missed its check: for six elements, differences between mean shifts were 0.32 V off, where 0.25 was allowed and predicting no change gives 0.44. That supports a large change's direction, and not its size. The other quantities are unchecked. No measured shift was compared for Nb.", "limits": "There is no silicon channel, gate metal or fixed charge, and the layer was put at the interface by hand. The potentials have no explicit long-range electrostatics. PET-MAD's energies favour large dipoles more than r²SCAN's do, so it probably exaggerates differences between layers. The slab's free faces can set its gap. The melt's height is fixed by an assumed volume for each oxide, which the added thickness mostly repeats.", "note": "This is one small glass. Its step scatters from glass to glass by 0.6 to 1.2 V, depending on the layer, so only the mean of many is a prediction. A state's shares are as the DFT code divides it among the atoms, and another division would give other shares.", "zero_of_the_shifts": "The blank only adds HfO₂ to HfO₂, which should shift nothing, yet its vacuum step lies 0.26 ± 0.05 V from that of the stack with no layer, for an unknown cause. So the zero of these shifts is unsure by about that much, and those from the blank were mostly more negative than the measured ones.", "threshold_shift_of_all_cells_V": {"mean": -0.548, "standard_error": 0.065, "cells": 128, "mean_from_the_stack_with_no_layer": -0.283}, "r2SCAN": {"vacuum_step_hafnia_less_silica_eV": -0.496, "slab_gap_eV": 3.408, "highest_filled_state_shares": {"Si": 0.0, "O": 0.95, "Hf": 0.05, "La": 0.0, "Nb": 0.0}, "lowest_empty_state_shares": {"Si": 0.01, "O": 0.31, "Hf": 0.04, "La": 0.03, "Nb": 0.62}, "threshold_shift_V": -1.646, "largest_force_left_eV_per_angstrom": 0.119, "dopants": {"La": {"effective_coordination_number": 5.67, "oxygen_bond_angstrom": 2.455, "share_of_its_oxygens_on_Si": 0.41, "share_of_its_oxygens_on_Hf": 0.52}, "Nb": {"effective_coordination_number": 4.48, "oxygen_bond_angstrom": 1.923, "share_of_its_oxygens_on_Si": 0.1, "share_of_its_oxygens_on_Hf": 0.5}}, "Si_O_Si_bridges": 43, "oxygens_on_one_Si": 10, "O_O_bonds": 0}, "structure_from_the_learned_potentials": {"cell_angstrom": [10.5, 10.5, 30.0], "elements": "Si Si O O O Si O Si Si O O Si O O Si O O O O O O Si O O Si Si Si Si O O O Si O O O O Si O Si O O O O O Si O O O Si O O Si O Si O O Si O O O Si O Si O O O O O Si O Si O Hf O Hf O O O O O O O O O Hf Hf Hf Hf O O O O O O O Hf Hf Hf O O O O O Hf Hf O O O O Hf O Hf O O O Hf O Hf Hf O Hf O O Hf O O O O Hf Hf Hf O Hf O O O O O Hf O Hf O O O O O La O Nb O O O La O O O O La La O O La Nb O O La", "tags": "1101001110111000010010110100001001100010000000110111110001011111001110111111111111212121212221121122212222212222121221221212122121211121211112221111111111111111111111", "positions_angstrom": [[8.552, 5.481, 13.061], [5.826, 7.6, 9.776], [6.332, 1.3, 5.453], [2.317, 5.25, 13.155], [5.314, 8.679, 8.661], [4.929, 1.329, 6.307], [4.399, 1.575, 12.424], [7.539, 4.013, 10.758], [2.669, 8.922, 13.329], [9.841, 3.925, 7.18], [6.07, 4.498, 11.086], [8.774, 1.359, 11.887], [0.817, 3.689, 11.694], [1.359, 10.039, 5.7], [8.41, 9.022, 7.647], [3.289, 8.158, 5.88], [5.456, 6.79, 6.676], [8.617, 4.999, 11.536], [3.045, 9.826, 7.893], [9.927, 9.384, 7.218], [4.541, 6.744, 10.296], [8.284, 3.799, 7.642], [2.339, 1.733, 10.746], [5.786, 10.476, 20.561], [10.483, 0.13, 6.345], [0.025, 7.415, 12.286], [7.74, 1.018, 6.228], [6.879, 6.454, 7.371], [4.402, 2.863, 6.387], [0.426, 1.409, 7.215], [10.235, 1.353, 11.174], [3.821, 6.833, 6.659], [3.861, 0.31, 5.617], [5.653, 0.813, 14.671], [8.858, 4.207, 14.068], [8.003, 7.577, 7.042], [0.567, 2.962, 7.606], [3.082, 6.84, 8.137], [0.877, 2.409, 10.693], [7.867, 2.301, 7.214], [8.279, 9.181, 9.239], [9.19, 0.723, 5.474], [6.716, 6.516, 8.99], [3.444, 5.372, 6.033], [4.472, 10.071, 8.666], [1.948, 3.514, 7.032], [9.056, 1.53, 13.497], [4.304, 0.066, 10.195], [2.856, 9.693, 6.262], [9.796, 6.488, 13.42], [7.805, 2.507, 11.368], [3.551, 5.81, 9.339], [6.689, 8.233, 11.015], [9.238, 2.716, 14.626], [8.104, 3.951, 9.234], [0.556, 2.949, 9.225], [3.469, 4.04, 6.982], [1.111, 8.297, 13.069], [7.447, 10.14, 7.009], [6.89, 0.326, 18.277], [4.826, 2.026, 13.947], [2.663, 10.076, 12.162], [1.615, 5.102, 11.716], [0.715, 6.381, 11.271], [3.98, 4.497, 8.487], [5.157, 0.792, 7.841], [2.708, 5.109, 10.518], [8.052, 10.421, 11.634], [3.448, 0.746, 11.404], [7.414, 4.981, 6.946], [8.136, 9.022, 10.833], [9.374, 8.229, 11.496], [7.587, 6.643, 20.272], [5.943, 5.305, 20.286], [7.399, 1.228, 20.24], [3.732, 2.336, 18.848], [9.089, 0.158, 20.115], [2.497, 6.752, 16.585], [3.534, 4.817, 19.62], [5.272, 2.307, 16.904], [5.178, 6.276, 15.101], [7.848, 10.054, 15.515], [2.18, 9.468, 24.538], [4.039, 10.183, 18.787], [2.178, 2.784, 23.013], [3.89, 0.938, 20.365], [5.677, 8.033, 23.018], [5.8, 9.137, 18.911], [3.928, 6.629, 22.532], [5.78, 7.826, 20.792], [9.18, 9.464, 24.543], [7.428, 9.151, 22.726], [2.177, 1.408, 24.485], [9.164, 7.808, 20.968], [9.122, 5.284, 20.831], [3.93, 0.118, 24.11], [0.264, 6.648, 20.457], [6.899, 1.002, 16.359], [2.178, 6.658, 24.488], [0.428, 9.151, 22.722], [0.431, 6.63, 22.531], [10.231, 8.824, 16.557], [0.428, 3.901, 22.72], [5.678, 2.784, 23.013], [7.429, 0.117, 24.111], [2.176, 4.216, 24.539], [7.427, 6.631, 22.532], [8.136, 2.523, 15.826], [3.927, 1.38, 22.529], [7.429, 5.368, 24.111], [0.431, 1.379, 22.527], [9.179, 2.784, 23.012], [9.109, 2.591, 20.914], [5.68, 4.212, 24.542], [7.715, 7.192, 16.07], [3.928, 5.368, 24.113], [7.43, 1.38, 22.528], [4.15, 6.51, 20.468], [0.429, 5.367, 24.11], [9.179, 6.654, 24.485], [0.242, 1.128, 20.455], [3.929, 3.902, 22.724], [7.391, 2.966, 18.938], [9.179, 8.034, 23.017], [0.64, 5.002, 19.297], [3.932, 9.154, 22.721], [9.178, 1.404, 24.481], [4.184, 7.577, 18.788], [2.18, 8.034, 23.015], [5.439, 3.747, 19.1], [0.429, 0.118, 24.109], [0.237, 2.466, 18.892], [2.011, 3.569, 19.17], [2.387, 3.608, 17.06], [5.678, 9.462, 24.547], [5.383, 5.11, 17.539], [9.179, 4.214, 24.54], [5.525, 2.502, 20.779], [4.418, 6.783, 16.858], [1.905, 0.021, 20.17], [9.224, 3.974, 19.355], [5.68, 1.402, 24.48], [7.429, 3.902, 22.723], [5.676, 6.653, 24.488], [8.298, 5.586, 18.467], [9.993, 5.915, 16.501], [4.835, 5.514, 12.787], [7.554, 8.0, 18.704], [9.163, 7.408, 17.279], [2.418, 9.656, 14.741], [7.165, 6.121, 13.508], [5.32, 8.635, 16.759], [0.475, 0.059, 15.271], [3.955, 7.978, 13.243], [5.511, 3.485, 13.998], [3.401, 2.159, 14.831], [2.208, 7.415, 20.749], [1.287, 5.137, 15.431], [7.0, 4.913, 15.864], [2.128, 2.541, 20.895], [2.13, 0.665, 16.985], [2.071, 8.944, 18.313], [3.372, 2.035, 16.723], [0.095, 7.676, 18.774], [0.231, 2.629, 15.169], [6.329, 8.555, 14.659]]}, "structure_after_r2SCAN": {"cell_angstrom": [10.5, 10.5, 30.0], "elements": "Si Si O O O Si O Si Si O O Si O O Si O O O O O O Si O O Si Si Si Si O O O Si O O O O Si O Si O O O O O Si O O O Si O O Si O Si O O Si O O O Si O Si O O O O O Si O Si O Hf O Hf O O O O O O O O O Hf Hf Hf Hf O O O O O O O Hf Hf Hf O O O O O Hf Hf O O O O Hf O Hf O O O Hf O Hf Hf O Hf O O Hf O O O O Hf Hf Hf O Hf O O O O O Hf O Hf O O O O O La O Nb O O O La O O O O La La O O La Nb O O La", "tags": "1101001110111000010010110100001001100010000000110111110001011111001110111111111111212121212221121122212222212222121221221212122121211121211112221111111111111111111111", "positions_angstrom": [[8.37, 5.393, 13.077], [5.781, 7.571, 9.766], [6.332, 1.3, 5.453], [2.151, 5.215, 13.116], [5.314, 8.679, 8.661], [4.929, 1.329, 6.307], [4.242, 1.527, 12.387], [7.418, 3.961, 10.712], [2.501, 8.822, 13.289], [9.841, 3.925, 7.18], [5.953, 4.473, 11.0], [8.592, 1.328, 11.823], [0.767, 3.59, 11.692], [1.359, 10.039, 5.7], [8.41, 9.022, 7.647], [3.289, 8.158, 5.88], [5.456, 6.79, 6.676], [8.496, 4.864, 11.573], [3.045, 9.826, 7.893], [9.927, 9.384, 7.218], [4.496, 6.728, 10.285], [8.284, 3.799, 7.642], [2.198, 1.586, 10.696], [5.246, 10.21, 20.471], [10.483, 0.13, 6.345], [-0.119, 7.275, 12.225], [7.74, 1.018, 6.228], [6.879, 6.454, 7.371], [4.402, 2.863, 6.387], [0.426, 1.409, 7.215], [10.07, 1.342, 11.142], [3.821, 6.833, 6.659], [3.861, 0.31, 5.617], [5.369, 0.7, 14.665], [8.67, 4.137, 14.112], [8.003, 7.577, 7.042], [0.567, 2.962, 7.606], [3.082, 6.84, 8.137], [0.777, 2.329, 10.678], [7.867, 2.301, 7.214], [8.279, 9.181, 9.239], [9.19, 0.723, 5.474], [6.716, 6.516, 8.99], [3.444, 5.372, 6.033], [4.472, 10.071, 8.666], [1.948, 3.514, 7.032], [8.754, 1.493, 13.44], [4.26, 0.034, 10.191], [2.856, 9.693, 6.262], [9.656, 6.377, 13.391], [7.601, 2.418, 11.239], [3.515, 5.794, 9.34], [6.611, 8.21, 11.005], [8.922, 2.603, 14.634], [8.104, 3.951, 9.234], [0.556, 2.949, 9.225], [3.469, 4.04, 6.982], [0.988, 8.167, 12.937], [7.447, 10.14, 7.009], [6.402, 0.059, 18.214], [4.564, 1.93, 13.945], [2.571, 9.968, 12.12], [1.502, 5.031, 11.662], [0.521, 6.233, 11.187], [3.98, 4.497, 8.487], [5.157, 0.792, 7.841], [2.635, 5.104, 10.495], [7.945, 10.361, 11.609], [3.334, 0.656, 11.378], [7.414, 4.981, 6.946], [8.054, 8.974, 10.816], [9.245, 8.137, 11.483], [7.023, 6.364, 20.142], [5.39, 5.036, 20.126], [6.861, 0.955, 20.14], [3.176, 2.06, 18.737], [8.55, -0.117, 20.033], [2.076, 6.512, 16.383], [2.979, 4.537, 19.5], [4.815, 2.08, 16.906], [4.908, 6.143, 15.028], [7.562, 10.01, 15.529], [1.607, 9.171, 24.416], [3.528, 9.924, 18.679], [1.605, 2.487, 22.89], [3.353, 0.67, 20.253], [5.104, 7.736, 22.896], [5.294, 8.876, 18.814], [3.355, 6.332, 22.41], [5.223, 7.547, 20.673], [8.606, 9.167, 24.421], [6.855, 8.854, 22.603], [1.604, 1.111, 24.363], [8.606, 7.511, 20.85], [8.54, 5.002, 20.68], [3.357, -0.178, 23.988], [-0.286, 6.36, 20.359], [6.557, 0.911, 16.375], [1.606, 6.361, 24.366], [-0.145, 8.854, 22.6], [-0.142, 6.333, 22.409], [9.915, 8.64, 16.504], [-0.145, 3.604, 22.598], [5.105, 2.488, 22.89], [6.856, -0.18, 23.989], [1.603, 3.919, 24.417], [6.854, 6.334, 22.41], [7.793, 2.44, 15.804], [3.354, 1.083, 22.406], [6.856, 5.071, 23.989], [-0.142, 1.082, 22.405], [8.606, 2.487, 22.89], [8.553, 2.322, 20.787], [5.107, 3.916, 24.419], [7.357, 7.128, 15.983], [3.355, 5.071, 23.991], [6.857, 1.083, 22.406], [3.595, 6.228, 20.338], [-0.144, 5.07, 23.988], [8.606, 6.358, 24.363], [-0.304, 0.868, 20.333], [3.356, 3.605, 22.602], [6.856, 2.678, 18.784], [8.606, 7.737, 22.894], [0.093, 4.729, 19.195], [3.359, 8.857, 22.599], [8.606, 1.107, 24.359], [3.65, 7.302, 18.654], [1.607, 7.737, 22.893], [4.884, 3.464, 18.951], [-0.144, -0.178, 23.986], [-0.32, 2.196, 18.754], [1.458, 3.296, 19.029], [1.934, 3.393, 16.948], [5.105, 9.165, 24.424], [4.886, 4.874, 17.411], [8.606, 3.917, 24.417], [4.97, 2.236, 20.646], [3.981, 6.562, 16.729], [1.362, -0.238, 20.044], [8.679, 3.699, 19.216], [5.107, 1.105, 24.358], [6.856, 3.605, 22.6], [5.103, 6.356, 24.365], [7.765, 5.299, 18.266], [9.574, 5.759, 16.418], [4.666, 5.395, 12.771], [7.045, 7.733, 18.608], [8.783, 7.249, 17.202], [2.141, 9.52, 14.689], [6.977, 6.047, 13.461], [4.883, 8.413, 16.695], [0.095, -0.162, 15.152], [3.816, 7.91, 13.229], [5.261, 3.382, 14.03], [3.089, 2.008, 14.733], [1.659, 7.128, 20.635], [0.878, 4.932, 15.288], [6.703, 4.814, 15.903], [1.548, 2.282, 20.768], [1.656, 0.469, 16.875], [1.576, 8.692, 18.21], [2.919, 1.819, 16.619], [-0.406, 7.443, 18.716], [-0.097, 2.432, 15.177], [5.972, 8.459, 14.641]]}, "run_times": ["melt and quench of 2 cells with the learned potential PET-MAD, 64 runs (166 atoms): 2,450 to 6,468 s each on 4 vCPUs (AMD EPYC, Intel Xeon).", "r²SCAN relaxation, 128 runs (166 atoms): 124 to 1,191 s each on 16 vCPUs (AMD EPYC, Intel Xeon).", "HSE06 single point, 4 runs (166 atoms): 526 to 824 s each on 16 vCPUs (AMD EPYC, Intel Xeon)."]}